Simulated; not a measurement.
{"formula": "Mg2Te2O7", "space_group": "Cm", "property": "effective masses", "method": {"name": "r²SCAN without spin–orbit coupling or phonons, as the bare bands' conductivity masses, averaged over each edge's carriers at 300 K", "program": "The DFT code and BoltzTraP2 26.3.1", "known_error": "In our tests against HSE06 with spin–orbit coupling, r²SCAN's mean masses were 8% off for the electrons of 12 semiconductors and 13% off for the holes of nine, which were mostly too light."}, "notes": ["A carrier's mass is the harmonic mean over directions.", "The distance to the next band is the least at one k-point, among the states within 0.1 eV of the edge.", "Coordinates of k are in the reciprocal axes of the conventional cell.", "The remaining notes are on the crystal's structure and ground state.", "The gap in r²SCAN is typically 20 to 30% too narrow, by our tests."], "structure": {"cell": {"a": 6.773, "b": 8.132, "c": 5.298, "beta": 96.07}, "sites": [["Mg", "4b", 0, 0.1984, 0], ["Te", "2a", 0.2654, 0, 0.567], ["Te", "2a", 0.7218, 0, 0.371], ["O", "2a", 0.0524, 0, 0.3054], ["O", "2a", 0.0801, 0, 0.8094], ["O", "2a", 0.4293, 0, 0.2801], ["O", "4b", 0.2349, 0.3285, 0.1356], ["O", "4b", 0.386, 0.1922, 0.6793]], "relaxed_in": "r²SCAN", "starting_structure": "a calculated one from the Alexandria database"}, "values": {"electron_mass_mₑ": 1.3, "electron_masses_by_direction_mₑ": {"at 2° from the normal to the ab plane": 0.85, "along b": 1.7, "at 2° from a": 1.9}, "electron_density_of_states_mass_mₑ": 1.3, "effective_density_of_conduction_states_at_300_K_per_cm3": 3.7e+19, "conduction_bottom_at": "Γ", "distance_to_the_next_conduction_band_eV": 1.78, "hole_mass_mₑ": 2.2, "hole_masses_by_direction_mₑ": {"along a": 0.91, "along b": 5.1, "normal to the ab plane": 11}, "hole_density_of_states_mass_mₑ": 5.5, "effective_density_of_valence_states_at_300_K_per_cm3": 3.2e+20, "valence_top_at": "zone-boundary point k = (0.5, 0.5, 0)", "distance_to_the_next_valence_band_eV": 0.16}, "ground_state": {"method": "r²SCAN", "program": "dft", "energy_above_hull_meV_per_atom": 59, "magnetic_order": "none"}, "run_times": {"this_property": ["r²SCAN single point with band energies (11 atoms, 75 k-points, bands at 109 k-points): 24 s on 4 vCPUs (AMD EPYC).", "r²SCAN single point with band energies, 4 runs (11 atoms, 75 k-points): from 15 s to 17 s (both of those: bands at 320 k-points) on 16 vCPUs (AMD EPYC), summing to 65 s.", "BoltzTraP2, band interpolation and Boltzmann transport (11 atoms, 4 bands, 620 irreducible k-points): 10 s on 4 vCPUs (AMD EPYC).", "Together these used 20 vCPU-minutes."]}}